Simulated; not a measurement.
{"formula": "La2Pt4Al3Si", "space_group": "P-4m2", "property": "optical response and colour of a metal", "method": {"name": "r²SCAN", "program": "dft", "known_error": "In our tests on 21 metals, its reflectance near 633 nm missed the measured one by 4 percentage points in the median, but by 19 to 28 in copper, TiN and AuAl₂, and in an earlier test by 38 in VN."}, "notes": ["The spectrum is that of independent particles, without local fields or spin–orbit coupling. The free electrons' damping isn't calculated, but taken as 0.1 eV. The transitions between bands are smeared by 0.1 eV, and their lifetimes, which would smooth peaks and dips, are left out.", "A reflectance is a flat surface's at normal incidence, and the colour is that of its mirror reflection in daylight. They and ε are means over polarisations. The film is free-standing and has that mean ε, and the sunlight is AM1.5G. The sphere is far smaller than the wavelength, and a value for a range is a mean over photon energy.", "r²SCAN misplaces the f levels of La, so the transitions from or to them are unreliable.", "The lowest plasmon is taken as the first energy at which ε₁ rises through zero with an ε₂ under 2, or under 5 if that zero is sharp. The strongest peak of energy loss can lie far higher. Over 8 eV ε₁ often grazes zero, so the plasmon can be many eV wide, and another zero could have counted. Its energy hasn't been tested against measurement."], "values": {"unscreened_plasma_energy_of_free_electrons_eV": 4.14, "least_unscreened_plasma_energy_over_polarisations_eV": 2.07, "polarisation_of_plasmon_and_onset": "across c", "lowest_plasmon_eV": 13.88, "interband_onset_eV": null, "reflectance_percent": {"450 nm": 48, "550 nm": 47, "633 nm": 54, "650 nm": 56}, "permittivity_at_633_nm": {"ε1": -4.4, "ε2": 11}, "interband_ε2": {"0.5 eV": 68, "0.75 eV": 51, "1 eV": 35, "1.25 eV": 29, "1.5 eV": 20, "2 eV": 11, "3 eV": 8.0, "5 eV": 8.6}, "plasmonic_quality_−ε1/ε2_at_633_nm": 0.38, "colour_CIELAB": {"L*": 75, "a*": 3, "b*": 0, "C*": 3}, "sunlight_absorbed_by_an_opaque_piece_percent": 40, "daylight_through_a_10_nm_film_percent": 35, "width_of_hyperbolic_range_eV": 0.0, "absorption_of_a_small_sphere_in_water_um2_per_um3": {"400 to 700 nm": 22, "700 to 1350 nm": 5.8}, "mean_interband_ε2_from_800_to_2500_nm": 39}, "structure": {"cell": {"a": 4.329, "c": 10.224}, "sites": [["La", "2g", 0, 0.5, 0.2564], ["Pt", "1a", 0, 0, 0], ["Pt", "1b", 0.5, 0.5, 0], ["Pt", "2g", 0, 0.5, 0.6246], ["Al", "1c", 0.5, 0.5, 0.5], ["Al", "2g", 0, 0.5, 0.8731], ["Si", "1d", 0, 0, 0.5]], "relaxed_in": "r²SCAN", "starting_structure": "a calculated one from the Alexandria database"}, "ground_state": {"method": "r²SCAN", "program": "dft", "energy_above_hull_meV_per_atom": 15, "magnetic_order": "none"}, "notes_on_the_results": {"notes": ["The DFT code found the electrons' ground state again for the spectrum, with its own PAW datasets, at the structure that an earlier build had relaxed. The spectrum's ε₁ includes, at each photon energy, the part from the empty bands above those that are summed, and from the atoms' cores where their datasets allow that.", "The free electrons' plasma energy is 4.14 eV (4.9 across c and 2.1 along c). The plasmon is given for light polarised across c, where the crystal conducts best. That polarisation's ε₁ first rises through zero at 2.09 eV, but with an ε₂ of 11 that is too damped to count as a plasmon. The lowest zero that is sharp, or has little loss, is the plasmon at 13.88 eV.", "Up to 8 eV, the mean ε₂ of the transitions between bands has a local peak of 9.2 at 4.8 eV. For light polarised across c, the ε₂ of the transitions between bands is already over 1 at 0.3 eV, the lowest energy that is looked at, so no onset is given. A clear window, in which it stays under 1 just above the plasmon, is looked for only where the plasmon lies under 5 eV.", "At 633 nm, by axis, ε is −2.8 + 11i across c and −7.6 + 12i along c. Depending on the polarisation, it reflects 50% across c and 61% along c, a contrast of 11 points.", "Between 0.5 and 5 eV, a small sphere of it in water absorbs with its most prominent peak at 3.28 eV, where its cross-section for each volume is 41 μm² per μm³ and ε is −1.7 + 6.6i for the polarisation that absorbs most. By 5 eV that cross-section has risen further, to 55. The sphere's plasmon needs ε₁ near −3.5 and a small ε₂.", "From 5.90 eV to 7.11 eV, ε₁ is negative for one polarisation and positive for another, and that is the widest of several such stretches. But to count as hyperbolic it has to be larger in size than ε₂ in both, and no such range is 0.05 eV wide. Within that stretch it comes nearest at 6.36 eV, where ε is 0.92 + 5.8i across c and −2.0 + 5.4i along c.", "ε₁ only grazes zero at the plasmon of 13.88 eV, so a small change in ε₁ would remove that crossing. At energies just above the plasmon it stays under 0.04, and it turns negative again at 14.41 eV. Its widest positive stretch after that is from 17.67 eV to 21.53 eV."]}, "run_times": {"this_property": ["r²SCAN single point with independent-particle optics (10 atoms, 294 k-points, 104 empty bands, k·p interpolation between 147 of the k-points): 25 s on 16 vCPUs (Intel Xeon)."]}}